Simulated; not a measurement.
{"material": "amorphous Mg₀.₈Ta₀.₂O₁.₃ on Si", "family": "amorphous insulators on silicon, germanium and other cubic channels", "design": {"channel": "Si", "host": "Mg", "guest": "Ta", "share": 0.2, "nitrogen": 0}, "what": "one periodic stack of amorphous Mg₀.₈Ta₀.₂O₁.₃ and Si(001), with two interfaces", "formula": "Mg48Ta12O94Si88", "method": "A stack is periodic, with two abrupt interfaces on Si(001), and has no native oxide, interlayer, hydrogen or fixed charge. The insulator has just enough extra anions to take the electrons of the faces' cut bonds. The insulator was melted and quenched between the faces by the learned potential PET-MAD, with every mass set to 25 u, under restraints that keep the channel whole, its back bonds free of anions, the anions apart and the film unpolarised. Then r²SCAN relaxed it for up to about eight steps at one k-point, with the channel's inner planes held, and lined up the two sides by the potentials at their atoms. The insulator's edges are medians over 6 cells of the glass alone, which PET-MAD quenched and r²SCAN relaxed. They are from PBE0 with 1/ε∞ of exact exchange, in one snapshot of PET-MAD's zero-point and 300 K vibrations. The channel's edges are HSE06's at r²SCAN's lattice, with the valence edge raised as spin–orbit coupling raises r²SCAN's. The code is our DFT code, but for the channel's lattice and spin–orbit shift and the glass's ε∞, which are VASP's.", "check_against_measurements": {"summary": "This method failed its check, against internal photoemission from one group on 12 channels and photoemission from seven groups on silicon. Between channels, a change in the insulator's conduction edge over the channel's valence edge was 0.68 eV off (root mean square), where 0.5 was allowed and predicting no change gives 0.70. A change of insulator was 0.69 eV off for electrons, against 0.64, and 0.87 for holes, against 0.92. Without silica, both were about twice as far off as predicting no change. Against internal photoemission, the conduction edges of insulators other than silica lay 0.5 eV too low on silicon, on average, and 0.5 eV too high on germanium. Barriers for holes were 0.7 eV too high on average, and Al₂O₃'s and HfO₂'s on silicon 0.9 to 2.3 eV too high. Nine of the alloy channels weren't compared, SiGe among them. The channel's gap, which the barrier for electrons subtracts, is unchecked, as are the density, the permittivity and the bonds.", "properties": {}}, "caveats": ["The potential feels no long-range field, and it sets where the ions near the interface end up, and so the interface's dipole. Melting eight pairs again in r²SCAN moved their mean barriers by up to 0.7 eV, and the standard errors leave that out.", "A stack has a gap if r²SCAN gives it over 0.3 eV at its one k-point. The others are averaged in, and the mean is unsound if they are the majority.", "By our own rule, a cell is partly crystallised if its cations' strongest Bragg peak is over half a perfect crystal's. Glassy ones have 0.15 to 0.4 of it, and some lie between.", "The hybrid's gaps of these glasses can miss those of real films by about 2 eV either way. Silica's is 9.9 eV against a measured 8.9 (Afanas'ev and Stesmans, 2000)."], "against_photoemission": "This very pair wasn't compared. In the check's MgO on Si, the insulator's conduction edge over the channel's valence edge is 0.80 eV below one group's measured value, and the barrier for holes is 0.31 eV above what follows from that group's gap of the insulator. This design may miss by another amount.", "this_stack": {"electron_barrier_ev": 1.357, "hole_barrier_ev": 3.664, "r2scan_gap_at_one_k_point_ev": 1.313}, "mean_of_all_stacks": {"electron_barrier_ev": 1.52, "hole_barrier_ev": 3.501, "percent_with_a_gap": 100.0}, "partly_crystallised": false, "strongest_bragg_peak_of_the_cations": 0.23, "mean_atom_of_the_channel_faces": {"bonds_to_insulator_anions": 2.062, "bonds_to_insulator_cations": 0.25, "bonds_along_the_face": 0.0, "share_with_under_four_bonds": 0.0}, "largest_force_left_ev_angstrom": 0.073, "quench_ps": 14.4, "structure_from_learned_potential": {"lattice_angstrom": [[10.88, 0.0, 0.0], [0.0, 10.88, 0.0], [0.0, 0.0, 31.381]], "sites_fractional": [["Si", 0.0094, 0.0152, 0.4361], ["Si", 0.2171, 0.2255, 0.4332], ["Si", 0.0276, 0.5209, 0.4302], ["Si", 0.2324, 0.731, 0.4291], ["Si", 0.5185, 0.0208, 0.4332], ["Si", 0.7224, 0.2342, 0.4369], ["Si", 0.4952, 0.5235, 0.4324], ["Si", 0.7206, 0.7298, 0.4335], ["Si", 0.1236, 0.3719, 0.3877], ["Si", 0.37, 0.1245, 0.3922], ["Si", 0.1189, 0.8776, 0.3915], ["Si", 0.369, 0.6271, 0.3849], ["Si", 0.6147, 0.3764, 0.3937], ["Si", 0.8717, 0.1298, 0.3932], ["Si", 0.6208, 0.875, 0.3904], ["Si", 0.872, 0.6253, 0.3923], ["Si", 0.995, 0.2482, 0.3466], ["Si", 0.2489, 0.9982, 0.3477], ["Si", 0.9961, 0.7506, 0.3477], ["Si", 0.2486, 0.4954, 0.3447], ["Si", 0.4957, 0.2504, 0.3481], ["Si", 0.751, 0.0007, 0.3482], ["Si", 0.5, 0.7519, 0.3454], ["Si", 0.7471, 0.4968, 0.3489], ["Si", 0.125, 0.125, 0.3034], ["Si", 0.375, 0.375, 0.3034], ["Si", 0.125, 0.625, 0.3034], ["Si", 0.375, 0.875, 0.3034], ["Si", 0.625, 0.125, 0.3034], ["Si", 0.875, 0.375, 0.3034], ["Si", 0.625, 0.625, 0.3034], ["Si", 0.875, 0.875, 0.3034], ["Si", 0.0, 0.0, 0.26], ["Si", 0.25, 0.25, 0.26], ["Si", 0.0, 0.5, 0.26], ["Si", 0.25, 0.75, 0.26], ["Si", 0.5, 0.0, 0.26], ["Si", 0.75, 0.25, 0.26], ["Si", 0.5, 0.5, 0.26], ["Si", 0.75, 0.75, 0.26], ["Si", 0.125, 0.375, 0.2167], ["Si", 0.375, 0.125, 0.2167], ["Si", 0.125, 0.875, 0.2167], ["Si", 0.375, 0.625, 0.2167], ["Si", 0.625, 0.375, 0.2167], ["Si", 0.875, 0.125, 0.2167], ["Si", 0.625, 0.875, 0.2167], ["Si", 0.875, 0.625, 0.2167], ["Si", 0.0, 0.25, 0.1733], ["Si", 0.25, 0.0, 0.1733], ["Si", 0.0, 0.75, 0.1733], ["Si", 0.25, 0.5, 0.1733], ["Si", 0.5, 0.25, 0.1733], ["Si", 0.75, 0.0, 0.1733], ["Si", 0.5, 0.75, 0.1733], ["Si", 0.75, 0.5, 0.1733], ["Si", 0.125, 0.125, 0.13], ["Si", 0.375, 0.375, 0.13], ["Si", 0.125, 0.625, 0.13], ["Si", 0.375, 0.875, 0.13], ["Si", 0.625, 0.125, 0.13], ["Si", 0.875, 0.375, 0.13], ["Si", 0.625, 0.625, 0.13], ["Si", 0.875, 0.875, 0.13], ["Si", 0.0029, 0.0013, 0.0862], ["Si", 0.2548, 0.2464, 0.0874], ["Si", 0.9994, 0.5015, 0.0869], ["Si", 0.2504, 0.7479, 0.0848], ["Si", 0.5046, 0.0018, 0.0834], ["Si", 0.7516, 0.2472, 0.0845], ["Si", 0.5008, 0.5004, 0.0843], ["Si", 0.7429, 0.7579, 0.0879], ["Si", 0.1318, 0.3742, 0.0464], ["Si", 0.3762, 0.1277, 0.0401], ["Si", 0.1288, 0.8795, 0.0422], ["Si", 0.3757, 0.6258, 0.0388], ["Si", 0.6301, 0.3754, 0.0408], ["Si", 0.8872, 0.1288, 0.0405], ["Si", 0.637, 0.8807, 0.0377], ["Si", 0.8678, 0.6331, 0.0485], ["Si", 0.0413, 0.2359, 0.9986], ["Si", 0.2508, 0.0018, 0.9959], ["Si", 0.9819, 0.7649, 0.0052], ["Si", 0.2656, 0.4735, 0.9995], ["Si", 0.4811, 0.2763, 0.9972], ["Si", 0.794, 0.9882, 0.9928], ["Si", 0.4811, 0.7766, 0.9979], ["Si", 0.7521, 0.5138, 0.0013], ["O", 0.3822, 0.9553, 0.5595], ["Mg", 0.0935, 0.6189, 0.7556], ["O", 0.5079, 0.2619, 0.5026], ["Mg", 0.5567, 0.919, 0.7268], ["Mg", 0.0481, 0.8328, 0.5863], ["O", 0.3479, 0.971, 0.6384], ["O", 0.973, 0.7807, 0.738], ["Mg", 0.1837, 0.3391, 0.9094], ["Mg", 0.4706, 0.8716, 0.6096], ["O", 0.609, 0.6248, 0.4442], ["O", 0.1501, 0.9421, 0.7074], ["O", 0.7036, 0.4858, 0.5272], ["O", 0.6533, 0.6398, 0.8638], ["O", 0.496, 0.4098, 0.5718], ["O", 0.0249, 0.304, 0.9502], ["Mg", 0.9495, 0.82, 0.7971], ["Ta", 0.7202, 0.0888, 0.5902], ["Mg", 0.8683, 0.396, 0.5125], ["O", 0.6639, 0.5916, 0.9717], ["O", 0.2594, 0.9951, 0.9432], ["O", 0.7387, 0.7281, 0.7788], ["O", 0.7613, 0.076, 0.9527], ["Mg", 0.9949, 0.0956, 0.5285], ["Mg", 0.8244, 0.671, 0.7253], ["Mg", 0.6971, 0.4442, 0.6694], ["Mg", 0.8014, 0.078, 0.7704], ["O", 0.3727, 0.3752, 0.9851], ["Ta", 0.5152, 0.2028, 0.8891], ["O", 0.8312, 0.0358, 0.5496], ["O", 0.8729, 0.7793, 0.577], ["Mg", 0.4435, 0.354, 0.7004], ["Ta", 0.0023, 0.5171, 0.9416], ["O", 0.9757, 0.5121, 0.5716], ["O", 0.099, 0.6946, 0.6311], ["O", 0.4516, 0.7527, 0.7285], ["O", 0.4742, 0.9849, 0.4808], ["O", 0.9944, 0.2746, 0.6465], ["Ta", 0.1352, 0.5673, 0.5831], ["O", 0.6278, 0.3464, 0.8042], ["Mg", 0.4155, 0.9211, 0.9347], ["O", 0.4997, 0.0308, 0.8965], ["O", 0.2164, 0.4755, 0.6264], ["O", 0.9902, 0.4538, 0.4742], ["Mg", 0.4686, 0.6679, 0.8477], ["O", 0.0583, 0.9556, 0.8118], ["Mg", 0.4491, 0.1041, 0.5287], ["Ta", 0.1715, 0.8429, 0.8476], ["O", 0.429, 0.5041, 0.4785], ["O", 0.1957, 0.7029, 0.7094], ["Mg", 0.9831, 0.092, 0.6654], ["O", 0.3472, 0.2484, 0.6641], ["O", 0.3961, 0.0088, 0.7324], ["Mg", 0.8403, 0.5694, 0.8628], ["O", 0.1653, 0.1859, 0.879], ["O", 0.7918, 0.0904, 0.6442], ["Mg", 0.2969, 0.0803, 0.6848], ["O", 0.882, 0.7418, 0.8464], ["O", 0.4012, 0.329, 0.8728], ["Ta", 0.0452, 0.8014, 0.6834], ["Mg", 0.8623, 0.6257, 0.6142], ["Mg", 0.3685, 0.5877, 0.7554], ["O", 0.1158, 0.9915, 0.562], ["O", 0.3196, 0.1957, 0.568], ["O", 0.8875, 0.6285, 0.9187], ["O", 0.9332, 0.0976, 0.8924], ["O", 0.6378, 0.5896, 0.6332], ["O", 0.3927, 0.306, 0.7571], ["Mg", 0.1015, 0.0589, 0.9202], ["Ta", 0.7116, 0.801, 0.8344], ["O", 0.2274, 0.4776, 0.5381], ["O", 0.641, 0.0802, 0.7392], ["Mg", 0.2092, 0.3331, 0.7622], ["O", 0.3819, 0.8927, 0.9968], ["O", 0.6433, 0.9355, 0.598], ["Mg", 0.5036, 0.5882, 0.5912], ["O", 0.1341, 0.6221, 0.444], ["Ta", 0.5481, 0.668, 0.6826], ["Mg", 0.2747, 0.1458, 0.8332], ["Mg", 0.4661, 0.9737, 0.8386], ["O", 0.1029, 0.7167, 0.8097], ["Mg", 0.1777, 0.5722, 0.8409], ["Mg", 0.6619, 0.7006, 0.925], ["Mg", 0.278, 0.6115, 0.6634], ["O", 0.9917, 0.9197, 0.6421], ["O", 0.7348, 0.8543, 0.8972], ["O", 0.6331, 0.1149, 0.4404], ["Mg", 0.0242, 0.1384, 0.8392], ["O", 0.9569, 0.9674, 0.4816], ["O", 0.2908, 0.7099, 0.8599], ["Mg", 0.7885, 0.8627, 0.637], ["Ta", 0.6265, 0.3307, 0.5388], ["Mg", 0.6246, 0.6377, 0.508], ["Mg", 0.4538, 0.3749, 0.8121], ["Mg", 0.9232, 0.342, 0.5963], ["Mg", 0.1137, 0.3632, 0.5083], ["O", 0.7503, 0.2813, 0.4858], ["Mg", 0.6576, 0.545, 0.7852], ["O", 0.8651, 0.4669, 0.6453], ["O", 0.5038, 0.7675, 0.9455], ["O", 0.5357, 0.8235, 0.8256], ["O", 0.2174, 0.507, 0.7828], ["O", 0.8383, 0.3845, 0.8858], ["O", 0.5661, 0.1664, 0.5742], ["Mg", 0.8628, 0.238, 0.9256], ["O", 0.1118, 0.1233, 0.4491], ["O", 0.5897, 0.3013, 0.6648], ["Ta", 0.7799, 0.3291, 0.8316], ["O", 0.8053, 0.3215, 0.7136], ["O", 0.416, 0.533, 0.6961], ["O", 0.1611, 0.1172, 0.6393], ["O", 0.8228, 0.4832, 0.8081], ["O", 0.1209, 0.1144, 0.9846], ["Mg", 0.482, 0.1479, 0.7625], ["O", 0.4235, 0.7012, 0.6343], ["O", 0.4785, 0.6927, 0.5396], ["O", 0.0815, 0.8715, 0.8965], ["O", 0.0491, 0.6626, 0.9738], ["Mg", 0.18, 0.3015, 0.6522], ["O", 0.1796, 0.7099, 0.5535], ["O", 0.6626, 0.5703, 0.7169], ["Mg", 0.312, 0.624, 0.5114], ["O", 0.4608, 0.1473, 0.8253], ["O", 0.1548, 0.1809, 0.7886], ["O", 0.8674, 0.4461, 0.9753], ["O", 0.7446, 0.7649, 0.4838], ["Ta", 0.949, 0.3912, 0.6945], ["O", 0.4793, 0.5516, 0.8011], ["O", 0.19, 0.4822, 0.9544], ["O", 0.2508, 0.2907, 0.478], ["O", 0.1166, 0.3511, 0.7099], ["Mg", 0.9137, 0.8068, 0.9079], ["Mg", 0.8429, 0.867, 0.522], ["O", 0.7624, 0.2775, 0.5752], ["Mg", 0.765, 0.0313, 0.8894], ["O", 0.9255, 0.0758, 0.7252], ["O", 0.9567, 0.5401, 0.7252], ["O", 0.7649, 0.9633, 0.8191], ["O", 0.6298, 0.8243, 0.6772], ["Ta", 0.253, 0.0518, 0.593], ["Mg", 0.3668, 0.3656, 0.5183], ["Mg", 0.4637, 0.2672, 0.6173], ["O", 0.683, 0.2046, 0.8746], ["O", 0.9916, 0.274, 0.5393], ["O", 0.8928, 0.8669, 0.9758], ["O", 0.5226, 0.2349, 0.9484], ["Mg", 0.0786, 0.0454, 0.7558], ["O", 0.2917, 0.9621, 0.8388], ["O", 0.0787, 0.4871, 0.8853], ["Mg", 0.3017, 0.8542, 0.7233], ["Mg", 0.7083, 0.1814, 0.693], ["Mg", 0.4107, 0.8475, 0.5125], ["O", 0.3054, 0.7653, 0.4723], ["O", 0.8756, 0.7295, 0.6674], ["O", 0.8771, 0.2075, 0.8075]]}, "structure_after_r2scan": {"lattice_angstrom": [[10.88, 0.0, 0.0], [0.0, 10.88, 0.0], [0.0, 0.0, 31.381]], "sites_fractional": [["Si", 0.0075, 0.0174, 0.436], ["Si", 0.221, 0.2215, 0.433], ["Si", 0.029, 0.5162, 0.4313], ["Si", 0.2303, 0.7338, 0.4272], ["Si", 0.5237, 0.0189, 0.4331], ["Si", 0.7199, 0.2365, 0.4374], ["Si", 0.4895, 0.5288, 0.4346], ["Si", 0.7196, 0.725, 0.4337], ["Si", 0.1268, 0.3705, 0.3883], ["Si", 0.3729, 0.1212, 0.3923], ["Si", 0.1141, 0.8788, 0.3911], ["Si", 0.3693, 0.6295, 0.3846], ["Si", 0.6096, 0.3786, 0.3954], ["Si", 0.8705, 0.1335, 0.3937], ["Si", 0.624, 0.8731, 0.3904], ["Si", 0.872, 0.6213, 0.3933], ["Si", 0.9962, 0.2488, 0.3467], ["Si", 0.2485, 0.9973, 0.3476], ["Si", 0.9944, 0.7483, 0.3476], ["Si", 0.2491, 0.4957, 0.3447], ["Si", 0.4957, 0.2504, 0.3482], ["Si", 0.7522, 0.0017, 0.3481], ["Si", 0.5013, 0.7527, 0.3451], ["Si", 0.7452, 0.4953, 0.3492], ["Si", 0.125, 0.125, 0.3034], ["Si", 0.375, 0.375, 0.3034], ["Si", 0.125, 0.625, 0.3034], ["Si", 0.375, 0.875, 0.3034], ["Si", 0.625, 0.125, 0.3034], ["Si", 0.875, 0.375, 0.3034], ["Si", 0.625, 0.625, 0.3034], ["Si", 0.875, 0.875, 0.3034], ["Si", 0.0, 0.0, 0.26], ["Si", 0.25, 0.25, 0.26], ["Si", 0.0, 0.5, 0.26], ["Si", 0.25, 0.75, 0.26], ["Si", 0.5, 0.0, 0.26], ["Si", 0.75, 0.25, 0.26], ["Si", 0.5, 0.5, 0.26], ["Si", 0.75, 0.75, 0.26], ["Si", 0.125, 0.375, 0.2167], ["Si", 0.375, 0.125, 0.2167], ["Si", 0.125, 0.875, 0.2167], ["Si", 0.375, 0.625, 0.2167], ["Si", 0.625, 0.375, 0.2167], ["Si", 0.875, 0.125, 0.2167], ["Si", 0.625, 0.875, 0.2167], ["Si", 0.875, 0.625, 0.2167], ["Si", 0.0, 0.25, 0.1733], ["Si", 0.25, 0.0, 0.1733], ["Si", 0.0, 0.75, 0.1733], ["Si", 0.25, 0.5, 0.1733], ["Si", 0.5, 0.25, 0.1733], ["Si", 0.75, 0.0, 0.1733], ["Si", 0.5, 0.75, 0.1733], ["Si", 0.75, 0.5, 0.1733], ["Si", 0.125, 0.125, 0.13], ["Si", 0.375, 0.375, 0.13], ["Si", 0.125, 0.625, 0.13], ["Si", 0.375, 0.875, 0.13], ["Si", 0.625, 0.125, 0.13], ["Si", 0.875, 0.375, 0.13], ["Si", 0.625, 0.625, 0.13], ["Si", 0.875, 0.875, 0.13], ["Si", 0.0033, 0.0002, 0.087], ["Si", 0.2555, 0.246, 0.0877], ["Si", 0.0003, 0.5004, 0.0875], ["Si", 0.2517, 0.7457, 0.0857], ["Si", 0.5048, 0.0005, 0.084], ["Si", 0.7521, 0.2468, 0.0847], ["Si", 0.5035, 0.4974, 0.0844], ["Si", 0.7446, 0.7557, 0.0883], ["Si", 0.1318, 0.3748, 0.0468], ["Si", 0.3751, 0.1241, 0.0408], ["Si", 0.1269, 0.8745, 0.044], ["Si", 0.3775, 0.6234, 0.04], ["Si", 0.6324, 0.3729, 0.0396], ["Si", 0.8877, 0.1278, 0.0415], ["Si", 0.6377, 0.879, 0.0389], ["Si", 0.869, 0.6295, 0.0492], ["Si", 0.0432, 0.2334, 0.0002], ["Si", 0.2448, 0.9981, 0.9985], ["Si", 0.9822, 0.7598, 0.006], ["Si", 0.2699, 0.4709, 0.0008], ["Si", 0.4814, 0.2693, 0.998], ["Si", 0.7954, 0.9821, 0.9962], ["Si", 0.4802, 0.7771, 0.0008], ["Si", 0.7583, 0.5119, 0.0008], ["O", 0.3689, 0.9437, 0.5544], ["Mg", 0.0847, 0.5978, 0.755], ["O", 0.5045, 0.2586, 0.5023], ["Mg", 0.5533, 0.9003, 0.7264], ["Mg", 0.0382, 0.8158, 0.5866], ["O", 0.3444, 0.9467, 0.6341], ["O", 0.9647, 0.7577, 0.7371], ["Mg", 0.1929, 0.3245, 0.9071], ["Mg", 0.4624, 0.8434, 0.5996], ["O", 0.6051, 0.6258, 0.4487], ["O", 0.1464, 0.9188, 0.707], ["O", 0.6997, 0.4833, 0.5319], ["O", 0.6455, 0.6269, 0.8651], ["O", 0.49, 0.4003, 0.5714], ["O", 0.0296, 0.2966, 0.9508], ["Mg", 0.944, 0.8103, 0.7953], ["Ta", 0.709, 0.0726, 0.5903], ["Mg", 0.8685, 0.4008, 0.515], ["O", 0.676, 0.5921, 0.97], ["O", 0.2425, 0.9756, 0.9463], ["O", 0.7213, 0.6874, 0.7769], ["O", 0.7594, 0.0681, 0.9559], ["Mg", 0.9859, 0.0853, 0.5301], ["Mg", 0.8164, 0.6476, 0.7229], ["Mg", 0.6899, 0.423, 0.6665], ["Mg", 0.8012, 0.0598, 0.7658], ["O", 0.376, 0.3718, 0.9868], ["Ta", 0.5038, 0.1857, 0.8898], ["O", 0.8238, 0.023, 0.5506], ["O", 0.8624, 0.7639, 0.5767], ["Mg", 0.4363, 0.3348, 0.6987], ["Ta", 0.0123, 0.5076, 0.9421], ["O", 0.9594, 0.497, 0.5717], ["O", 0.1053, 0.6831, 0.6305], ["O", 0.4474, 0.7328, 0.7276], ["O", 0.4779, 0.9778, 0.48], ["O", 0.9884, 0.2531, 0.6456], ["Ta", 0.1199, 0.5507, 0.5826], ["O", 0.6164, 0.3222, 0.8038], ["Mg", 0.3947, 0.901, 0.9353], ["O", 0.4772, 0.0172, 0.899], ["O", 0.1998, 0.4574, 0.626], ["O", 0.9944, 0.4496, 0.4761], ["Mg", 0.4665, 0.6526, 0.8441], ["O", 0.0582, 0.9405, 0.8106], ["Mg", 0.438, 0.0985, 0.5261], ["Ta", 0.1677, 0.8257, 0.8454], ["O", 0.4118, 0.5109, 0.479], ["O", 0.1912, 0.6797, 0.7098], ["Mg", 0.9779, 0.0734, 0.6635], ["O", 0.3409, 0.2284, 0.6629], ["O", 0.3912, 0.9889, 0.7311], ["Mg", 0.8235, 0.5451, 0.8642], ["O", 0.1629, 0.1665, 0.8795], ["O", 0.7835, 0.0763, 0.6439], ["Mg", 0.2972, 0.0566, 0.6815], ["O", 0.8763, 0.7132, 0.8427], ["O", 0.3889, 0.3129, 0.874], ["Ta", 0.0398, 0.7805, 0.6829], ["Mg", 0.8343, 0.6038, 0.6127], ["Mg", 0.3602, 0.5663, 0.7534], ["O", 0.103, 0.9755, 0.5627], ["O", 0.3116, 0.1819, 0.5691], ["O", 0.8988, 0.6109, 0.9158], ["O", 0.9291, 0.0866, 0.8937], ["O", 0.6427, 0.5767, 0.631], ["O", 0.3867, 0.2878, 0.756], ["Mg", 0.0946, 0.0448, 0.9206], ["Ta", 0.7106, 0.7761, 0.829], ["O", 0.214, 0.4644, 0.538], ["O", 0.6351, 0.0634, 0.7383], ["Mg", 0.2031, 0.3146, 0.7608], ["O", 0.3798, 0.891, 0.9994], ["O", 0.6341, 0.9209, 0.6002], ["Mg", 0.5092, 0.5768, 0.5888], ["O", 0.1376, 0.6187, 0.4466], ["Ta", 0.5433, 0.6499, 0.6815], ["Mg", 0.2676, 0.1255, 0.8324], ["Mg", 0.4616, 0.9582, 0.8402], ["O", 0.0994, 0.7006, 0.8081], ["Mg", 0.1745, 0.5549, 0.8398], ["Mg", 0.6513, 0.7004, 0.9239], ["Mg", 0.2719, 0.5932, 0.6614], ["O", 0.9806, 0.9003, 0.6427], ["O", 0.7365, 0.8444, 0.8931], ["O", 0.6362, 0.1139, 0.4432], ["Mg", 0.0191, 0.1214, 0.8387], ["O", 0.9556, 0.967, 0.4815], ["O", 0.2892, 0.6937, 0.8582], ["Mg", 0.786, 0.8436, 0.6363], ["Ta", 0.6249, 0.3224, 0.5387], ["Mg", 0.6404, 0.6449, 0.5125], ["Mg", 0.4432, 0.3566, 0.8116], ["Mg", 0.9159, 0.3239, 0.5966], ["Mg", 0.1106, 0.3405, 0.5078], ["O", 0.7484, 0.2869, 0.4864], ["Mg", 0.6498, 0.5126, 0.7806], ["O", 0.8593, 0.4462, 0.6457], ["O", 0.4992, 0.7619, 0.9485], ["O", 0.5354, 0.8126, 0.8243], ["O", 0.2111, 0.4873, 0.7824], ["O", 0.8195, 0.3618, 0.8861], ["O", 0.5583, 0.1531, 0.5721], ["Mg", 0.8663, 0.23, 0.9273], ["O", 0.1126, 0.1227, 0.4494], ["O", 0.581, 0.2829, 0.6626], ["Ta", 0.7683, 0.3037, 0.8314], ["O", 0.7964, 0.2988, 0.7137], ["O", 0.4093, 0.5133, 0.6946], ["O", 0.1572, 0.0937, 0.6394], ["O", 0.8118, 0.4576, 0.8089], ["O", 0.1228, 0.1113, 0.9874], ["Mg", 0.4763, 0.1297, 0.7622], ["O", 0.4222, 0.6798, 0.6336], ["O", 0.5054, 0.7115, 0.5464], ["O", 0.0773, 0.8546, 0.8943], ["O", 0.0489, 0.6595, 0.9739], ["Mg", 0.173, 0.2801, 0.6511], ["O", 0.1536, 0.6933, 0.5505], ["O", 0.6538, 0.5422, 0.7139], ["Mg", 0.2503, 0.6125, 0.5014], ["O", 0.4524, 0.131, 0.8257], ["O", 0.1483, 0.1659, 0.789], ["O", 0.875, 0.4412, 0.9763], ["O", 0.7537, 0.7612, 0.4831], ["Ta", 0.941, 0.3671, 0.6943], ["O", 0.4734, 0.5317, 0.7992], ["O", 0.1968, 0.4809, 0.9552], ["O", 0.2555, 0.2818, 0.4788], ["O", 0.1096, 0.3281, 0.7092], ["Mg", 0.9113, 0.7859, 0.9019], ["Mg", 0.8461, 0.8608, 0.5216], ["O", 0.753, 0.2651, 0.577], ["Mg", 0.7621, 0.02, 0.8956], ["O", 0.9289, 0.0592, 0.7234], ["O", 0.9479, 0.5152, 0.7258], ["O", 0.7839, 0.9202, 0.8056], ["O", 0.6366, 0.7997, 0.681], ["Ta", 0.2466, 0.0329, 0.591], ["Mg", 0.3672, 0.37, 0.5174], ["Mg", 0.4518, 0.2523, 0.6144], ["O", 0.6703, 0.1765, 0.8737], ["O", 0.9852, 0.2623, 0.5401], ["O", 0.8917, 0.8635, 0.9788], ["O", 0.5184, 0.2236, 0.949], ["Mg", 0.0792, 0.031, 0.7543], ["O", 0.2892, 0.9435, 0.8372], ["O", 0.0848, 0.4664, 0.8858], ["Mg", 0.297, 0.8327, 0.7235], ["Mg", 0.6957, 0.1648, 0.6911], ["Mg", 0.4173, 0.8337, 0.5093], ["O", 0.2986, 0.7646, 0.472], ["O", 0.8748, 0.7043, 0.6655], ["O", 0.8675, 0.1824, 0.8078]]}, "definitions": "The barrier for holes is the channel's valence edge less the insulator's, and that for electrons is the insulator's conduction edge less the channel's. By our own rule, the glass's valence edge passes over one filled level for every 20 anions, which in oxides usually puts it 0.2 to 0.7 eV under the highest, and with nitrogen can put it further. Its conduction edge passes over up to as many empty levels that are spread over fewer than ten atoms.", "run_times": ["r²SCAN and HSE06 on the channel's crystal in our DFT code (8 atoms): 26 s on 16 vCPUs (Intel Xeon).", "melt, quench and vibrations of the glass with PET-MAD, 6 runs (115 atoms): 1,229 to 3,295 s each on 4 vCPUs (AMD EPYC, Intel Xeon).", "r²SCAN relaxation of the glass in our DFT code, 6 runs (115 atoms): 214 to 335 s each on 16 vCPUs (AMD EPYC, Intel Xeon).", "levels of the glass in our DFT code, once with HSE06 and twice with dielectric-dependent PBE0, 6 runs (115 atoms): 270 to 458 s each on 16 vCPUs (AMD EPYC, Intel Xeon).", "melt and quench of the insulator on the channel with PET-MAD, 10 runs (242 atoms): 735 to 1,507 s each on 16 vCPUs (AMD EPYC, Intel Xeon).", "r²SCAN relaxation of the stack in our DFT code, 10 runs (242 atoms): 134 to 417 s each on 16 vCPUs (AMD EPYC, Intel Xeon)."]}